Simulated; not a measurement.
{"material": "amorphous Si₅₆B₂₅Al₁₀Li₉ oxide", "nominal_atomic_percent": {"Al": 3.72, "B": 9.29, "Li": 3.35, "O": 62.83, "Si": 20.82}, "how_its_cells_were_made": "The learned potential PET-MAD-S 1.6 cooled 6 melts of about 98 atoms (starting temperature 4100 to 4500 K) at 110 to 120 K/ps, with its pressure corrected to DFT's, to 45% of their starting temperature, and then to 300 K in a few ps. VASP, in r²SCAN+rVV10 without spin, then relaxed each glass's atoms and volume at 0 K. Springs kept the hot anions from pairing. So fast a quench leaves more disorder than a real glass has, and the composition may really crystallise or unmix.", "cell": "Number 6 of 6. One cell's values scatter about the glass's.", "atoms_in_the_cell": {"Al": 4, "B": 9, "Li": 3, "O": 61, "Si": 20}, "structure": {"method": "A learned potential's quench, last relaxed in r²SCAN+rVV10 by our DFT code.", "cubic_cell_side_angstrom": 10.817, "positions_angstrom": {"Al": [[0.68, 2.84, 3.37], [9.71, 6.75, 5.15], [9.22, 10.37, 8.05], [7.03, 1.74, 8.92]], "B": [[2.31, 6.27, 4.92], [7.22, 8.68, 9.25], [7.63, 6.93, 3.9], [4.65, 1.28, 3.06], [3.29, 2.65, 10.63], [6.89, 5.75, 1.76], [1.25, 0.5, 9.83], [5.11, 8.91, 10.15], [7.37, 4.96, 5.69]], "Li": [[9.62, 5.53, 2.35], [3.99, 7.79, 1.46], [10.24, 1.25, 5.61]], "O": [[3.55, 0.59, 3.51], [9.03, 6.96, 3.53], [2.23, 3.14, 9.91], [6.33, 10.43, 5.26], [6.98, 8.14, 4.33], [6.4, 0.94, 10.3], [10.8, 9.69, 8.34], [4.96, 8.45, 6.24], [2.6, 9.3, 7.39], [6.59, 1.21, 7.35], [3.35, 5.84, 1.64], [8.41, 5.56, 9.23], [1.59, 7.85, 0.18], [4.66, 7.62, 10.38], [9.95, 3.41, 2.68], [8.9, 2.65, 0.36], [1.92, 10.33, 10.48], [5.21, 2.23, 3.86], [9.97, 7.09, 10.6], [0.16, 9.73, 1.58], [9.12, 0.87, 2.17], [10.48, 3.36, 9.3], [8.81, 0.14, 6.45], [6.75, 6.2, 3.0], [4.75, 9.85, 0.23], [0.66, 5.77, 1.45], [1.91, 3.92, 2.81], [8.86, 1.18, 8.99], [6.81, 3.44, 9.16], [5.2, 0.99, 1.85], [2.71, 7.33, 5.64], [8.11, 5.83, 1.08], [0.77, 10.69, 6.13], [7.57, 4.5, 6.95], [2.79, 9.28, 1.91], [8.18, 9.1, 8.45], [7.88, 6.19, 5.34], [0.21, 1.11, 10.48], [1.32, 3.99, 7.5], [3.89, 3.36, 0.83], [6.68, 4.22, 4.77], [7.64, 1.8, 4.92], [1.9, 9.45, 4.27], [4.01, 5.23, 9.97], [1.89, 6.51, 3.63], [3.78, 1.4, 10.41], [0.56, 2.93, 5.14], [1.61, 0.76, 8.52], [2.29, 5.01, 5.41], [10.55, 5.37, 5.74], [10.65, 8.17, 5.55], [1.12, 5.54, 9.67], [6.0, 5.98, 8.5], [4.55, 9.02, 3.75], [7.44, 7.81, 10.31], [10.2, 10.27, 4.02], [5.93, 9.14, 9.09], [3.65, 7.02, 8.04], [7.4, 2.92, 2.55], [0.84, 1.22, 2.77], [5.84, 5.22, 1.06]], "Si": [[10.51, 0.13, 2.57], [8.84, 2.46, 1.97], [1.54, 9.32, 0.85], [1.13, 4.01, 9.09], [0.92, 4.3, 5.96], [9.82, 2.07, 9.99], [5.07, 0.65, 0.28], [4.63, 6.47, 9.17], [3.5, 8.06, 6.82], [5.75, 8.97, 4.9], [7.17, 4.82, 8.47], [4.31, 4.89, 0.7], [6.72, 2.79, 4.03], [7.31, 0.65, 6.04], [1.95, 5.44, 2.42], [0.64, 6.55, 0.0], [0.45, 9.53, 4.99], [1.3, 10.25, 7.61], [8.47, 6.57, 10.47], [3.18, 9.84, 3.41]]}}, "density": {"method": "The volume that VASP's r²SCAN+rVV10 gave after the learned potential's quench.", "known_error": "It was 4% from the measured density (root mean square) in 45 oxide glasses and dense films.", "g_per_cm3": 2.31}, "thermal_conductivity": {"method": "Calculated by the harmonic theory of Allen and Feldman, in r²SCAN+rVV10 without spin, by our plane-wave PAW DFT code. That relaxed the cell's atoms again at its volume, to 0.003 eV/Å, and found its force constants by perturbation theory, at 500 eV and Γ. They were interpolated to 4×4×4 wavevectors, with the long-ranged forces of the Born charges. A mode's diffusivity sums its couplings to the others by the heat flux, and we gave that sum's delta function a Gaussian's standard deviation of 1.6 meV, which is four spacings of the lower half of the modes. The modes have Bose–Einstein statistics, and the structure is frozen at every temperature. Anharmonicity, the long free paths of sound waves, any electrons' heat and a film's interfaces are left out.", "known_error": "It usually reads low, and it failed its check on films. For about 55 bulk oxide glasses at room temperature, it gave a median 0.8 of the measured value, and 0.65 to 1.1 for eight in ten. About a quarter of those were measured as diffusivities, which we multiplied by our own heat capacities. For 19 oxide and nitride films the median was 0.8 too, but that range was 0.5 to 1.6, and it predicted the changes between one laboratory's films no better than assuming none. In–Zn and In–Ga–Zn oxides read 0.45 to 0.75, and no oxide of Hf or Zr could be checked. Other temperatures are nearly unchecked, and the cold values can be much lower still, as Si₃N₄'s was at 100 K.", "at_300_k_w_per_m_k": 0.957, "along_x_y_and_z_at_300_k_w_per_m_k": [0.903, 0.898, 1.07], "by_temperature_w_per_m_k": {"100 K": 0.46, "150 K": 0.65, "200 K": 0.784, "250 K": 0.883, "300 K": 0.957, "400 K": 1.06, "500 K": 1.12, "600 K": 1.17}}, "dielectric_response": {"method": "Perturbation theory in r²SCAN+rVV10 by our DFT code, on a shifted 2×2×2 mesh, with the ions' part from the harmonic modes at Γ. One soft mode can dominate that part in a cell.", "known_error": "These weren't themselves checked against measurements. In 356 oxide cells both constants were a median 2% above those of a method in VASP, whose static constant erred by about 25% against measured oxides. That one was 1.6 to 1.8 times too high for five of nine films with much La or Zr, and only 0.4 to 0.6 of the four highest measured constants, those of Nb₂O₅, SrTa₂O₆, LaLuO₃ and a bismuth borate.", "electronic_dielectric_constant": 2.28, "static_dielectric_constant": 4.64, "mean_born_charges_e": {"Al": 2.64, "B": 2.28, "Li": 1.09, "O": -1.63, "Si": 3.25}}, "run_times": ["r²SCAN+rVV10 relaxation, perturbation theory with a field and Allen–Feldman sums in our DFT code (97 atoms): 341 s on 16 vCPUs (AMD EPYC)."]}